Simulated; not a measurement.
{"formula": "La2Au2In", "space_group": "P4/mbm", "property": "optical response and colour of a metal", "method": {"name": "r²SCAN", "program": "dft", "known_error": "In our tests on 21 metals, its reflectance near 633 nm missed the measured one by 4 percentage points in the median, but by 19 to 28 in copper, TiN and AuAl₂, and in an earlier test by 38 in VN."}, "notes": ["The spectrum is that of independent particles, without local fields or spin–orbit coupling. The free electrons' damping isn't calculated, but taken as 0.1 eV. The transitions between bands are smeared by 0.1 eV, and their lifetimes, which would smooth peaks and dips, are left out.", "A reflectance is a flat surface's at normal incidence, and the colour is that of its mirror reflection in daylight. They and ε are means over polarisations. The film is free-standing and has that mean ε, and the sunlight is AM1.5G. The sphere is far smaller than the wavelength, and a value for a range is a mean over photon energy. The dip is the lowest clear local minimum from 390 to 750 nm, and its place is only rough.", "r²SCAN puts the filled d bands of Au too high, so any transitions from them begin too low, in a true metal by some tenths of an eV. r²SCAN misplaces the f levels of La, so the transitions from or to them are unreliable.", "The lowest plasmon is taken as the first energy at which ε₁ rises through zero with an ε₂ under 2, or under 5 if that zero is sharp. The strongest peak of energy loss can lie far higher. Over 8 eV ε₁ often grazes zero, so the plasmon can be many eV wide, and another zero could have counted. Its energy hasn't been tested against measurement."], "values": {"unscreened_plasma_energy_of_free_electrons_eV": 3.74, "least_unscreened_plasma_energy_over_polarisations_eV": 3.29, "polarisation_of_plasmon_and_onset": "along c", "lowest_plasmon_eV": 11.04, "interband_onset_eV": null, "reflectance_percent": {"450 nm": 42, "550 nm": 54, "633 nm": 58, "650 nm": 58}, "permittivity_at_633_nm": {"ε1": -5.4, "ε2": 17}, "dip_in_reflectance": {"wavelength_nm": 410, "reflectance_percent": 41}, "interband_ε2": {"0.5 eV": 64, "0.75 eV": 43, "1 eV": 38, "1.25 eV": 28, "1.5 eV": 20, "2 eV": 16, "3 eV": 10, "5 eV": 5.1}, "plasmonic_quality_−ε1/ε2_at_633_nm": 0.31, "colour_CIELAB": {"L*": 78, "a*": 1, "b*": 12, "C*": 12}, "sunlight_absorbed_by_an_opaque_piece_percent": 41, "daylight_through_a_10_nm_film_percent": 33, "width_of_hyperbolic_range_eV": 0.0, "absorption_of_a_small_sphere_in_water_um2_per_um3": {"400 to 700 nm": 21, "700 to 1350 nm": 5.9}, "mean_interband_ε2_from_800_to_2500_nm": 36}, "structure": {"cell": {"a": 8.183, "c": 3.994}, "sites": [["La", "4g", 0.1748, 0.6748, 0], ["Au", "4h", 0.3739, 0.8739, 0.5], ["In", "2b", 0, 0, 0.5]], "relaxed_in": "r²SCAN", "starting_structure": "a calculated one from the Alexandria database"}, "ground_state": {"method": "r²SCAN", "program": "dft", "energy_above_hull_meV_per_atom": 0, "magnetic_order": "none"}, "notes_on_the_results": {"notes": ["The free electrons' plasma energy is 3.74 eV (3.3 across c and 4.5 along c). The plasmon is given for light polarised along c, where the crystal conducts best. That polarisation's ε₁ first rises through zero at 2.62 eV, but with an ε₂ of 7.1 that is too damped to count as a plasmon. The lowest zero that is sharp, or has little loss, is the plasmon at 11.04 eV.", "For light polarised along c, the ε₂ of the transitions between bands is already over 1 at 0.3 eV, the lowest energy that is looked at, so no onset is given. A clear window, in which it stays under 1 just above the plasmon, is looked for only where the plasmon lies under 5 eV.", "At 633 nm, depending on the polarisation, it reflects 60% across c and 55% along c, a contrast of 5 points.", "Between 0.5 and 5 eV, a small sphere of it in water absorbs with its most prominent peak at 4.98 eV, where its cross-section for each volume is 94 μm² per μm³ and ε is −2.0 + 4.6i for the polarisation that absorbs most. The sphere's plasmon needs ε₁ near −3.5 and a small ε₂.", "From 2.63 eV to 3.79 eV, ε₁ is negative for one polarisation and positive for another. But to count as hyperbolic it has to be larger in size than ε₂ in both, and no such range is 0.05 eV wide. Within that stretch it comes nearest at 3.48 eV, where ε is −2.6 + 10i across c and 2.6 + 10i along c."]}, "run_times": {"this_property": ["r²SCAN single point with independent-particle optics (10 atoms, 216 k-points, 200 bands, k·p interpolation between the k-points): 2.5 min on 4 vCPUs (AMD EPYC)."]}}